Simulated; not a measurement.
{"formula": "BaCuSF", "space_group": "P4/nmm", "property": "relaxed structure and ground state", "method": {"name": "r²SCAN", "program": "dft", "in_general": "The crystal is relaxed with density functional theory in a plane-wave PAW code, using r²SCAN, a meta-GGA functional, with spin. DFT starts from a learned potential's guess (PET-MAD or PET-OMat) where that lies near the starting structure, and from the starting structure too where the guess goes far. A few collinear magnetic orders are tried wherever a moment survives, and the relaxation keeps the starting symmetry unless such an order lowers it. All this is at 0 K, for perfectly ordered crystals, without zero-point energy, spin–orbit coupling, a Hubbard U or long-range dispersion forces."}, "structure": {"origin_choice": 2, "cell": {"a": 4.092, "c": 9.071}, "sites": [["Ba", "2c", 0.25, 0.25, 0.3209], ["Cu", "2a", 0.75, 0.25, 0], ["S", "2c", 0.25, 0.25, 0.8568], ["F", "2b", 0.75, 0.25, 0.5]], "relaxed_in": "r²SCAN", "starting_structure": "a calculated one from the Materials Project", "before_relaxation": {"space_group": "P4/nmm", "origin_choice": 2, "cell": {"a": 4.13, "c": 9.106}, "sites": [["Ba", "2c", 0.25, 0.25, 0.3199], ["Cu", "2a", 0.75, 0.25, 0], ["S", "2c", 0.25, 0.25, 0.8565], ["F", "2b", 0.75, 0.25, 0.5]]}}, "values": {"volume_Å3_per_atom": 18.99, "density_g_per_cm3": 5.51, "formation_energy_eV_per_atom": -2.282, "cohesive_energy_eV_per_atom": 4.72, "band_gap_eV": 1.86, "least_direct_gap_eV": 1.86, "magnetic_order": "none"}, "notes_on_the_results": {"notes": ["Relaxed BaCuSF: space group P4/nmm, 8 atoms in the primitive cell, 18.99 Å³ per atom, 5.51 g/cm³", "Neighbours: Ba has 4 F at 2.61 Å and 4 S at 3.31 Å [BaF₄S₄ square antiprism]. Cu has 4 S at 2.42 Å and 4 Cu at 2.89 Å [CuS₄ tetrahedron, angles 107 to 115°]. S has 4 Cu at 2.42 Å and 4 Ba at 3.31 Å. F has 4 Ba at 2.61 Å. The shortest Ba–Cu distance is 3.56 Å.", "Formation energy: −2.282 eV per atom, from bcc Ba (space group Im-3m), fcc Cu (space group Fm-3m), orthorhombic S₈ (space group Fddd) and F₂ molecules.", "Magnetism: no moments survive from a start with parallel spins.", "Band gap (r²SCAN): 1.86 eV, direct, at Γ."]}, "run_times": {"this_calculation": ["r²SCAN single point, 2 runs (8 atoms): 7 s (256 k-points) and 9 s (64 k-points, spin-polarised) on 4 vCPUs (Intel Xeon 6975P-C).", "r²SCAN relaxation (8 atoms, 64 k-points, 5 steps): 10 s on 4 vCPUs (Intel Xeon 6975P-C).", "r²SCAN single point with band energies, 2 runs (8 atoms, 64 k-points): 6 s (bands at 3 k-points) and 12 s (bands at 63 k-points) on 4 vCPUs (Intel Xeon).", "Together these used 2.9 vCPU-minutes."]}}